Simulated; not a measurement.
{"formula": "LaNi2Bi2", "space_group": "P4/nmm", "property": "Bader charges", "method": {"name": "r²SCAN, with Bader's analysis of the density", "program": "our DFT code", "known_error": "In our tests on over 100 crystals, our DFT code's and VASP's mean charges of an element differed by 0.01 e in the median, and by about 0.3 e at most, in perchlorates, where our DFT code's match a calculation with all the electrons."}, "notes": ["Sites are numbered by element in the order of the structure's list, and are given only where an element's atoms differ by 0.05 e or more.", "A Bader charge is not an oxidation state: in a salt it's usually smaller, and in an alloy it also counts how the atoms share the space.", "Our own script averages the atoms' charges, and gives any maximum of the density on a bond between two like atoms of a non-metal or metalloid to those atoms.", "Electrons between the atoms, as in an electride, count as an atom's unless the density has a maximum there.", "The values leave out spin–orbit coupling."], "values": {"mean_charges_e": {"La": 1.52, "Ni": -0.39, "Bi": -0.37}, "charges_of_unlike_sites_e": {"Bi1": -0.24, "Bi2": -0.49}, "mean_basin_volumes_Å3": {"La": 23.5, "Ni": 16.3, "Bi": 27.0}}, "structure": {"origin_choice": 2, "cell": {"a": 4.662, "c": 10.135}, "sites": [["La", "2c", 0.25, 0.25, 0.232], ["Ni", "2a", 0.75, 0.25, 0], ["Ni", "2c", 0.25, 0.25, 0.6219], ["Bi", "2b", 0.75, 0.25, 0.5], ["Bi", "2c", 0.25, 0.25, 0.8752]], "relaxed_in": "r²SCAN", "starting_structure": "a calculated one from the Alexandria database"}, "ground_state": {"method": "r²SCAN", "program": "our DFT code", "energy_above_hull_meV_per_atom": 92, "magnetic_order": "none"}, "run_times": {"this_property": ["Our DFT code, r²SCAN single point with Bader charges (10 atoms, 384 k-points): 33 s on 4 vCPUs (AMD EPYC)."]}}